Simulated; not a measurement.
{"material": "P6₃/mmc Sm(0001) on R-3c GaF₃(0001)", "family": "metals on semiconductors and insulators", "design": {"substrate": "GaF3", "film": "Sm", "fit": 1}, "method": "One abrupt interface between two stoichiometric slabs in vacuum, at 0 K, with the film strained to the substrate. Indices are on the axes of each space group's standard setting. Each crystal was relaxed beforehand in r²SCAN+rVV10 in VASP. The learned potential PET-MAD ranked its faces and endings, and with D3 chose the arrangement, and but for magnetic metals and some other magnets set the film's thinning and inner displacements and each slab's far face, which DFT holds as they are. r²SCAN+rVV10 in our DFT code (PAW, 480 eV, dipole correction) relaxed up to 6 Å on each side of the interface, and the same atoms of each slab alone, for up to three pairs of endings. The values are those of the pair with the highest work of separation less the cost of its two cuts, which is the potential's. That pair's bare substrate is then looked up in a table, made once beforehand, of the slabs that this library's calculations relaxed for the same cut of that face. The lowest in the same cell and on the same k-mesh is taken, unless one on another mesh, or in a smaller cell that tiles this one, is clearly lower. Any with more paired anions is passed over. The table's slab is run as it stands, in this cell and on this k-mesh, and here it's 0.20 J/m² lower than the search's own. So the work of separation, the substrate's bare levels and the dipole are that slab's. The bare film is the search's own, and may not be its lowest. The field that carries the joined cell's band edges to the interface is still fitted with the search's own slab. Band edges are those of the unstrained bulk crystals in HSE06, plus any spin–orbit shift, lined up by the atoms' potentials in each slab's middle, and followed to the interface along any field there. The spin–orbit shifts of GaF₃ are from r²SCAN in VASP.", "check_against_measurements": {"summary": "The barriers were compared with published measurements on 249 pairs, whatever face was measured and with a pair's two barriers related by its measured gap, and were 0.45 eV off for electrons and 0.53 for holes (root mean square), with the largest misses on wide gaps. Their differences between two substrates under one metal beat predicting none, though for electrons only narrowly without the gaps of over 5 eV, but those between two metals on one substrate didn't: they were 0.44 eV off against 0.38, though 70% of those measured at 0.2 eV or more had the right sign. The works were compared with those of 62 pairs, mostly from liquid drops on ceramics or glass and then raised by 28% (the median by which the solid metals' calculated surface energies exceed their liquids' measured surface tensions), and were 0.76 J/m² too high on average, most of all on nitrides, SiC and diamond, and their differences were worse than predicting none (1.04 against 0.54 J/m²). The dipole is unchecked. Where two metals' barriers were calculated to differ by 0.65 eV or more, the measured difference was typically a third of that, so a ranking of metals is the calculation's, and may not hold in real contacts. The 25 electron barriers that were calculated at 0.6 eV or less, with 1.5 eV or more for holes, were 0.5 eV too low on average. About a fifth of the library was added after this comparison: most of its magnets, ordered alloys and semimetals, every crystal of over 24 atoms, and those with Pr, Nd or a noble gas. Eleven electron barriers with those metals, seven of them Cr's, were then 0.77 eV off, or 0.43 without Cr on BN, which was 2.2 eV too low. Three more were stopped unfinished.", "properties": {"electron barrier": {"bar": "missed, with an error in a change of substrate of 0.63 eV, against a bar of 0.40 and 1.31 for predicting no change", "least_change_taken_as_resolved": "0.65 eV"}, "hole barrier": {"bar": "missed, with an error in a change of substrate of 0.80 eV, against a bar of 0.40 and 1.71 for predicting no change", "least_change_taken_as_resolved": "0.8 eV"}}, "failed": {"a barrier's change between two metals on one substrate": "an error of 0.44 eV, against a bar of 0.40 and 0.38 for predicting no change", "work of separation": "an error in a change of 1.04 J/m², against a bar of 0.45 and 0.54 for predicting no change"}}, "known_limit": "Against measurements of liquid metals on crystals with a gap, this method's works of separation did worse than predicting no change. They are those of ideal, clean faces, and can be many times the measured ones, above all on diamond, SiC and nitrides. Where our DFT code holds a lanthanide's 4f shell in the core, it uses pslibrary's PAW files with an added f projector. That projector was set by agreement with VASP, so a repeat in VASP isn't wholly independent. Our DFT code often warns that a k-mesh, which is shifted off Γ, lacks the crystal's symmetry. For 107 bulk crystals with that warning, the HSE06 gaps were within 0.1 eV of VASP's. Its effect on the slabs is untested.", "warnings": ["The 4f electrons of Sm are held in the core, as for a trivalent atom, by pslibrary's PAW files with an added f projector that was set by agreement with VASP.", "Nothing tests how far the two crystals would react in time, or whether this interface could be grown. Other faces, endings or oxygen contents can give very different values."], "caution": "Some of these results are doubtful; see the notes after them.", "substrate": {"formula": "GaF3", "space_group": "R-3c", "lattice_lengths_A": [4.829, 4.829, 13.186], "face": "(0001)", "cells_in_the_ending": 2, "outer_planes_before_relaxing": "F₃, Ga₂ at 1.1 Å, F₆ at 2.2 Å", "on_the_relaxed_bare_face": "each element's outermost atom lies at a depth of 0.0 Å for F and 1.5 Å for Ga", "hse06_gap_eV": 7.76, "r2scan_rvv10_gap_without_spin_orbit_coupling_eV": 6.19, "spin_orbit_coupling_included": true, "bare_ionisation_energy_eV": 13.51, "bare_electron_affinity_eV": 5.75}, "film": {"formula": "Sm", "space_group": "P6_3/mmc", "lattice_lengths_A": [3.631, 3.631, 11.685], "face": "(0001)", "cells_in_the_ending": 1, "outer_planes_before_relaxing": "Sm, Sm at 2.9 Å", "note": "The lattice lengths are the unstrained crystal's, and the bare levels the strained film's.", "bare_work_function_eV": 3.35}, "fit": "7 cells of Sm(0001) on 4 of GaF₃(0001), with [1-540] along [1-210], in 80.8 Å² and 172 atoms; the film is strained by +0.5% and +0.5% in the plane and −0.3% along its normal", "values": {"electron_barrier_eV": 0.41, "hole_barrier_eV": 7.35, "work_of_separation_J_per_m2": 3.35, "shortest_distance_across_A": 2.26, "interface_dipole_eV": -2.81}, "standard_errors": {"electron_barrier_eV": 0.2, "hole_barrier_eV": 0.2, "interface_dipole_eV": 0.2}, "definitions": {"electron_barrier_eV": "The substrate's conduction edge less the Fermi level.", "hole_barrier_eV": "The Fermi level less the substrate's valence edge.", "work_of_separation_J_per_m2": "The energy to part the interface into two relaxed slabs, with the film still strained.", "shortest_distance_across_A": "The shortest distance between an atom of the substrate and one of the film.", "interface_dipole_eV": "How far joining raises the film's levels against the substrate's, from where a common vacuum level puts them.", "standard_errors": "Rough allowances for tied endings, a field in a slab, charge in r²SCAN's bands or a semimetal's gap on the k-mesh. They aren't statistical, and leave out the method's own error."}, "search": ["the learned potential PET-MAD, with D3's dispersion, relaxed 64 placings of 2 pairs of endings, and has a work of separation of 3.26 J/m² for this one, against its own bare slabs", "GaF₃(0001) is made neutral by a partly filled outer plane, and ends, before relaxing and in 2 cells of its face, in F₃, Ga₂ at 1.1 Å, F₆ at 2.2 Å", "Sm ends, before relaxing and in one cell of its face, in Sm, Sm at 2.9 Å", "the potential has no spin, and was given Y in place of Sm"], "other_endings": ["with GaF₃ ending in F, Ga at 1.1 Å, F₅ at 2.2 Å, the search's own cells rank 0.53 J/m² behind in the same DFT, and that pair was taken no further"], "bonding": "shortest distance across 2.26 Å (Sm–F, the film's atom first); contacts within 1.17 times their covalent radii and 0.7 Å of both atoms' shortest: Sm–F 22.3 per nm² at 2.26–2.85 Å, Sm–Ga 1.2 per nm² at 3.02 Å", "structure": {"cell_A": [[-9.658, 0.0, 0.0], [4.829, -8.364, 0.0], [0.0, 0.0, 44.8]], "symbols": "F F F Ga Ga F F F F F F Ga Ga F F F F F F Ga Ga F F F F F F Ga Ga F F F F F F Ga Ga F F F F F F Ga Ga F F F F F F Ga Ga F F F F F F Ga Ga F F F F F F Ga Ga F F F F F F Ga Ga F F F F F F Ga Ga F F F F F F Ga Ga F F F F F F Ga Ga F F F F F F Ga Ga F F F F F F Ga Ga F F F F F F Ga Ga F F F F F F Ga Ga F F F F F F Ga Ga F F F Sm Sm Sm Sm Sm Sm Sm Sm Sm Sm Sm Sm Sm Sm Sm Sm Sm Sm Sm Sm Sm Sm Sm Sm Sm Sm Sm Sm", "substrate_atoms": 144, "positions_from_the_learned_potential_A": [[-3.82, -3.09, 7.37], [0.06, -2.41, 7.16], [-4.21, -7.08, 7.75], [-2.65, -7.05, 8.55], [0.11, -2.75, 8.82], [-0.93, -1.52, 9.72], [-0.62, -4.23, 9.6], [-3.39, -2.65, 9.82], [-3.24, -5.72, 9.8], [-5.48, -4.32, 9.71], [3.97, -6.91, 9.9], [-0.06, -5.63, 10.85], [-4.75, -5.56, 10.9], [-1.54, -5.42, 11.98], [-1.74, -2.8, 11.95], [0.88, -4.37, 11.92], [-6.33, -5.43, 11.96], [-4.16, -6.98, 11.99], [-3.94, -4.28, 11.99], [-2.41, -4.17, 13.08], [2.41, -4.19, 13.06], [1.54, -2.92, 14.16], [-0.66, -1.39, 14.16], [-0.88, -4.05, 14.16], [-3.29, -2.92, 14.16], [-3.07, -5.58, 14.16], [-5.71, -4.05, 14.16], [0.0, -2.79, 15.26], [-2.41, -6.97, 15.26], [-1.54, -2.66, 16.36], [0.66, -4.18, 16.36], [-6.37, -5.7, 16.36], [-3.95, -6.84, 16.36], [-4.17, -4.18, 16.36], [-1.54, -5.7, 16.36], [0.0, -5.58, 17.46], [-4.83, -5.58, 17.46], [-5.71, -4.31, 18.56], [-5.49, -6.97, 18.56], [-0.88, -1.27, 18.56], [-0.88, -4.31, 18.56], [-3.07, -2.79, 18.56], [-3.29, -5.45, 18.56], [-7.24, -4.18, 19.65], [-2.41, -4.18, 19.65], [0.88, -4.05, 20.75], [0.66, -1.39, 20.75], [-3.95, -7.1, 20.75], [-3.95, -4.05, 20.75], [-1.76, -5.58, 20.75], [-1.54, -2.92, 20.75], [0.0, -2.78, 21.8], [-4.82, -2.79, 21.78], [-3.2, -5.68, 22.94], [-5.53, -4.17, 23.01], [-5.67, -6.84, 22.95], [-0.88, -1.58, 23.0], [-0.69, -4.18, 22.92], [-3.34, -2.72, 22.99], [-4.73, -5.59, 23.93], [-0.13, -5.61, 23.94], [-6.29, -5.68, 25.16], [-4.07, -6.92, 25.23], [-4.09, -4.34, 25.2], [-1.57, -5.48, 25.17], [-1.82, -2.73, 25.27], [0.63, -4.2, 25.13], [2.37, -4.24, 25.48], [-2.49, -4.21, 26.4], [-5.0, -5.85, 27.96], [2.29, -4.42, 27.32], [-0.1, -2.94, 28.01], [-1.4, -7.27, 7.37], [2.48, -6.6, 7.16], [-6.63, -2.89, 7.75], [-5.06, -2.87, 8.55], [2.52, -6.93, 8.82], [1.49, -5.7, 9.72], [-3.04, -0.05, 9.6], [-0.98, -6.83, 9.82], [-5.66, -1.54, 9.8], [-7.89, -0.14, 9.71], [1.56, -2.72, 9.9], [-2.48, -1.45, 10.85], [-7.17, -1.38, 10.9], [-3.96, -1.24, 11.98], [0.67, -6.98, 11.95], [-1.54, -0.18, 11.92], [-8.75, -1.25, 11.96], [-6.57, -2.79, 11.99], [-6.36, -0.1, 11.99], [0.0, -8.35, 13.08], [-0.01, -0.01, 13.06], [3.95, -7.1, 14.16], [1.76, -5.58, 14.16], [1.54, -8.24, 14.16], [-0.88, -7.1, 14.16], [-5.49, -1.39, 14.16], [-3.29, -8.24, 14.16], [2.41, -6.97, 15.26], [-4.83, -2.79, 15.26], [0.88, -6.84, 16.36], [3.07, -8.36, 16.36], [-8.78, -1.52, 16.36], [-6.37, -2.66, 16.36], [-1.76, -8.36, 16.36], [-3.95, -1.52, 16.36], [-2.41, -1.39, 17.46], [-7.24, -1.39, 17.46], [-8.12, -0.13, 18.56], [-7.9, -2.79, 18.56], [1.54, -5.45, 18.56], [-3.29, -0.13, 18.56], [-0.66, -6.97, 18.56], [-5.71, -1.27, 18.56], [-4.83, -8.36, 19.65], [-4.83, -0.0, 19.65], [3.29, -8.24, 20.75], [3.07, -5.58, 20.75], [-6.37, -2.92, 20.75], [-1.54, -8.24, 20.75], [-4.17, -1.39, 20.75], [0.88, -7.1, 20.75], [2.41, -6.97, 21.8], [-2.42, -6.97, 21.76], [-5.65, -1.5, 22.93], [-3.15, -8.31, 22.95], [-8.08, -2.67, 22.99], [1.54, -5.68, 23.01], [1.79, -8.34, 22.97], [-0.91, -6.94, 22.93], [-7.18, -1.3, 23.93], [-2.46, -1.43, 24.01], [-8.74, -1.44, 25.11], [-6.47, -2.68, 25.2], [-6.41, -0.1, 25.14], [-3.91, -1.17, 25.2], [0.74, -6.77, 25.14], [-1.49, -0.12, 25.1], [-9.56, -0.07, 25.99], [0.03, -8.16, 26.32], [-5.71, -2.31, 28.08], [-8.23, -0.27, 27.33], [3.82, -8.28, 27.56], [3.96, -7.84, 37.64], [2.59, -6.25, 34.87], [-5.05, -5.82, 31.98], [2.61, -6.29, 28.97], [-2.94, -5.45, 37.64], [-4.31, -3.86, 34.87], [-2.28, -3.49, 31.9], [-4.31, -3.9, 29.01], [-7.08, -0.67, 37.64], [-3.62, -7.45, 34.87], [-1.57, -7.02, 31.91], [-3.69, -7.41, 29.22], [-0.18, -3.06, 37.64], [-1.55, -1.47, 34.87], [0.52, -1.08, 31.91], [-1.53, -1.52, 29.22], [0.51, -6.65, 37.64], [-0.86, -5.06, 34.87], [1.2, -4.66, 31.82], [-0.89, -4.95, 29.06], [-3.63, -1.87, 37.64], [-5.0, -0.28, 34.87], [1.92, -8.22, 31.88], [-5.03, -0.34, 29.23], [-6.39, -4.26, 37.64], [-7.76, -2.67, 34.87], [-5.69, -2.27, 32.03], [-7.77, -2.66, 29.05]], "relaxed_positions_A": [[-3.82, -3.09, 7.37], [0.06, -2.41, 7.16], [-4.21, -7.08, 7.75], [-2.65, -7.05, 8.55], [0.11, -2.75, 8.82], [-0.93, -1.52, 9.72], [-0.62, -4.23, 9.6], [-3.39, -2.65, 9.82], [-3.24, -5.72, 9.8], [-5.48, -4.32, 9.71], [3.97, -6.91, 9.9], [-0.06, -5.63, 10.85], [-4.75, -5.56, 10.9], [-1.54, -5.42, 11.98], [-1.74, -2.8, 11.95], [0.88, -4.37, 11.92], [-6.33, -5.43, 11.96], [-4.16, -6.98, 11.99], [-3.94, -4.28, 11.99], [-2.41, -4.17, 13.08], [2.41, -4.19, 13.06], [1.54, -2.92, 14.16], [-0.66, -1.39, 14.16], [-0.88, -4.05, 14.16], [-3.29, -2.92, 14.16], [-3.07, -5.58, 14.16], [-5.71, -4.05, 14.16], [0.0, -2.79, 15.26], [-2.41, -6.97, 15.26], [-1.54, -2.66, 16.36], [0.66, -4.18, 16.36], [-6.37, -5.7, 16.36], [-3.95, -6.84, 16.36], [-4.17, -4.18, 16.36], [-1.54, -5.7, 16.36], [0.0, -5.58, 17.46], [-4.83, -5.58, 17.46], [-5.71, -4.31, 18.56], [-5.49, -6.97, 18.56], [-0.88, -1.27, 18.56], [-0.88, -4.31, 18.56], [-3.07, -2.79, 18.56], [-3.29, -5.45, 18.56], [-7.24, -4.18, 19.65], [-2.41, -4.18, 19.65], [0.88, -4.05, 20.75], [0.66, -1.39, 20.75], [-3.95, -7.1, 20.75], [-3.95, -4.05, 20.75], [-1.76, -5.58, 20.75], [-1.54, -2.92, 20.75], [0.01, -2.78, 21.85], [-4.83, -2.79, 21.83], [-3.32, -5.73, 22.97], [-5.51, -4.18, 22.92], [-5.7, -6.85, 22.96], [-0.89, -1.54, 22.96], [-0.68, -4.17, 22.9], [-3.3, -2.7, 22.94], [-4.86, -5.54, 24.03], [-0.03, -5.55, 24.0], [-6.37, -5.54, 25.13], [-4.13, -6.91, 25.27], [-4.04, -4.3, 25.15], [-1.54, -5.46, 25.12], [-1.77, -2.77, 25.18], [0.8, -4.25, 25.07], [2.31, -4.27, 26.26], [-2.47, -4.21, 26.32], [-4.95, -5.75, 27.84], [1.09, -4.4, 29.44], [-0.34, -2.64, 27.93], [-1.4, -7.27, 7.37], [2.48, -6.6, 7.16], [-6.63, -2.89, 7.75], [-5.06, -2.87, 8.55], [2.52, -6.93, 8.82], [1.49, -5.7, 9.72], [-3.04, -0.05, 9.6], [-0.98, -6.83, 9.82], [-5.66, -1.54, 9.8], [-7.89, -0.14, 9.71], [1.56, -2.72, 9.9], [-2.48, -1.45, 10.85], [-7.17, -1.38, 10.9], [-3.96, -1.24, 11.98], [0.67, -6.98, 11.95], [-1.54, -0.18, 11.92], [-8.75, -1.25, 11.96], [-6.57, -2.79, 11.99], [-6.36, -0.1, 11.99], [0.0, -8.35, 13.08], [-0.01, -0.01, 13.06], [3.95, -7.1, 14.16], [1.76, -5.58, 14.16], [1.54, -8.24, 14.16], [-0.88, -7.1, 14.16], [-5.49, -1.39, 14.16], [-3.29, -8.24, 14.16], [2.41, -6.97, 15.26], [-4.83, -2.79, 15.26], [0.88, -6.84, 16.36], [3.07, -8.36, 16.36], [-8.78, -1.52, 16.36], [-6.37, -2.66, 16.36], [-1.76, -8.36, 16.36], [-3.95, -1.52, 16.36], [-2.41, -1.39, 17.46], [-7.24, -1.39, 17.46], [-8.12, -0.13, 18.56], [-7.9, -2.79, 18.56], [1.54, -5.45, 18.56], [-3.29, -0.13, 18.56], [-0.66, -6.97, 18.56], [-5.71, -1.27, 18.56], [-4.83, -8.36, 19.65], [-4.83, 0.0, 19.65], [3.29, -8.24, 20.75], [3.07, -5.58, 20.75], [-6.37, -2.92, 20.75], [-1.54, -8.24, 20.75], [-4.17, -1.39, 20.75], [0.88, -7.1, 20.75], [2.41, -6.97, 21.85], [-2.42, -6.98, 21.85], [-5.66, -1.52, 22.94], [-3.04, -8.36, 23.0], [-8.11, -2.61, 22.94], [1.52, -5.69, 22.9], [1.79, -8.38, 22.94], [-0.89, -6.85, 22.92], [-7.15, -1.41, 24.07], [-2.44, -1.44, 24.03], [-8.79, -1.38, 25.15], [-6.59, -2.82, 25.17], [-6.36, -0.19, 25.24], [-3.91, -1.24, 25.16], [0.74, -6.89, 25.05], [-1.51, -0.15, 25.14], [-9.59, -0.04, 26.08], [0.16, -8.19, 26.36], [-5.85, -1.87, 28.03], [-8.26, -0.29, 27.42], [3.81, -8.08, 27.6], [3.85, -7.63, 37.73], [2.47, -6.04, 34.96], [-5.19, -5.58, 32.04], [2.6, -6.06, 28.91], [-3.05, -5.24, 37.73], [-4.42, -3.65, 34.96], [-2.5, -3.26, 31.9], [-4.54, -3.66, 28.84], [-7.19, -0.46, 37.73], [-3.74, -7.23, 34.96], [-1.67, -6.71, 32.09], [-3.78, -7.17, 29.33], [-0.29, -2.85, 37.73], [-1.67, -1.26, 34.96], [0.45, -0.9, 31.96], [-1.77, -1.28, 29.27], [0.4, -6.43, 37.73], [-0.98, -4.84, 34.96], [1.06, -4.39, 31.9], [-1.13, -4.73, 29.03], [-3.74, -1.65, 37.73], [-5.11, -0.06, 34.96], [1.85, -7.89, 32.01], [-5.11, -0.04, 29.34], [-6.5, -4.04, 37.73], [-7.87, -2.45, 34.96], [-5.83, -2.01, 32.12], [-7.92, -2.3, 28.84]], "largest_force_eV_per_A": 0.062}, "notes_on_the_results": {"warnings": ["GaF₃'s bare levels, and so the dipole, are those of its partly filled plane, and may be far from a real surface's. So may the line-up, where the crystals hardly bond.", "The Fermi level has reached r²SCAN's own conduction band, whose carriers hold it back, so the barriers are less sure. The edges are read just behind the relaxed atoms.", "The joined cell has rearranged, moving an atom of F in GaF₃ by 3.6 Å, and another search could end elsewhere.", "The crystals have begun to react or mix, and the values include that. These atoms have lost at least half of their shortest bonds to their own crystal, and are bonded to the other: 4 F of GaF₃ (from Ga to Sm).", "Alone, the slab of GaF₃ has rearranged, moving an atom of F by 2.3 Å. Its bare levels are that slab's, and the work is measured against it.", "The calculated cell of GaF₃ differs in shape from its measured one by over 5%, so the fit and the strains may not be the real crystal's.", "The method joins the film to the table's slab again only where under 0.5 J/m² of work is left, so this joined cell is the search's own, and may not be the lowest. A lower one would have a higher work, and could have another line-up and dipole.", "The comparison with measurements had each search's own bare slabs and joined cell, so it doesn't test a work that is found this way."]}, "run_times": ["structure search with the learned potential PET-MAD and D3 (172 atoms): 509 s on 16 vCPUs (Intel Xeon).", "r²SCAN+rVV10 potentials and edges of a bulk crystal in our DFT code (8 atoms): 7 s on 16 vCPUs (AMD EPYC).", "HSE06 band edges of a bulk crystal in our DFT code (8 atoms): 15 s on 16 vCPUs (Intel Xeon).", "r²SCAN+rVV10 relaxation of a slab in our DFT code, 7 runs (144 to 172 atoms): 148 to 2,079 s each on 16 vCPUs (AMD EPYC, Intel Xeon).", "r²SCAN+rVV10 single point of a slab in our DFT code, 2 runs (172 atoms): 337 to 500 s each on 60 vCPUs (AMD EPYC, Intel Xeon).", "r²SCAN+rVV10 single point of a slab in our DFT code, 2 runs (144 atoms): 140 to 236 s each on 16 vCPUs (AMD EPYC).", "r²SCAN+rVV10 relaxation of a slab in our DFT code (28 atoms): 151 s on 16 vCPUs (Intel Xeon).", "r²SCAN+rVV10 single point of a slab in our DFT code (28 atoms): 71 s on 16 vCPUs (AMD EPYC).", "r²SCAN+rVV10 single point of the table's slab in our DFT code (144 atoms): 486 s on 16 vCPUs (Intel Xeon).", "HSE06 band edges of GaF₃, at listed points and over the zone, in our DFT code (8 atoms): 14 s on 16 vCPUs (AMD EPYC)."]}